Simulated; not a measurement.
{"formula": "Zn2Ga5", "space_group": "R-3m", "property": "electric field gradients and quadrupole couplings", "method": {"name": "r²SCAN", "program": "dft", "known_error": "In our tests on 74 crystals, 83 quadrupole couplings of various elements lay typically 10% from the measured ones, and within 25% four times in five, though small ones can be far off."}, "notes": ["The gradients are for atoms at rest. Vzz is the tensor's principal value of largest size. A coupling is the size of eQVzz/h, for the isotope's tabulated quadrupole moment Q (Stone, IAEA, INDC(NDS)-0833, 2021). A site's number counts its element's sites in the structure's order."], "caution": "Some of these results are doubtful; see the notes after them.", "structure": {"cell": {"a": 4.061, "c": 26.474}, "sites": [["Zn", "6c", 0, 0, 0.1835], ["Ga", "3a", 0, 0, 0], ["Ga", "6c", 0, 0, 0.284], ["Ga", "6c", 0, 0, 0.4393]], "relaxed_in": "r²SCAN", "starting_structure": "a calculated one from the Alexandria database"}, "values": {"sites": {"Zn": {"Vzz_1e21_V_per_m2": 2.3, "asymmetry": 0.0, "isotope": "67Zn", "quadrupole_coupling_size_MHz": 6.8, "highest_NQR_line_MHz": 2.04}, "Ga1": {"Vzz_1e21_V_per_m2": 2.78, "asymmetry": 0.0, "Vzz_axis": "along c", "isotope": "69Ga", "quadrupole_coupling_size_MHz": 11.5, "highest_NQR_line_MHz": 5.75}, "Ga2": {"Vzz_1e21_V_per_m2": 0.28, "asymmetry": 0.0, "Vzz_axis": "along c (towards a neighbouring Zn)", "isotope": "69Ga", "quadrupole_coupling_size_MHz": 1.15, "highest_NQR_line_MHz": 0.575}, "Ga3": {"Vzz_1e21_V_per_m2": 3.45, "asymmetry": 0.0, "Vzz_axis": "along c", "isotope": "69Ga", "quadrupole_coupling_size_MHz": 14.2, "highest_NQR_line_MHz": 7.12}}}, "ground_state": {"method": "r²SCAN", "program": "dft", "energy_above_hull_meV_per_atom": 105, "magnetic_order": "none"}, "notes_on_the_results": {"notes": ["At Ga2, a coarser mesh of k-points changes the gradient by 18%.", "By Löwdin's projections, Ga1's p orbital along the axis of Vzz holds 0.60 electrons, and the two across it 0.66 each on average; Ga2's p orbital along the axis of Vzz holds 0.69 electrons, and the two across it 0.64 each on average; Ga3's p orbital along the axis of Vzz holds 0.70 electrons, and the two across it 0.80 each on average. These counts move charge from anions to cations, so they compare only between sites with like neighbours, and to about 0.03 electron. In our tests an imbalance of under 0.2 electron followed the gradient poorly.", "At Zn, a coarser mesh of k-points may change the gradient by up to a quarter, or by 0.04 × 10²¹ V/m² where it is small.", "The remaining notes are on the crystal's structure and ground state.", "The crystal's relaxation moved far from the starting structure.", "Another structure of this formula, one built by analogy with a form of Mg₂Ga₅, in space group I4/mmm, lies 25 meV per atom below the crystal."]}, "run_times": {"this_property": ["r²SCAN single point with electric field gradients (7 atoms, 3,200 k-points): 12 s on 16 vCPUs (AMD EPYC).", "r²SCAN single point with electric field gradients (7 atoms, 1,728 k-points): 45 s on 4 vCPUs (Intel Xeon).", "r²SCAN single point (7 atoms, 784 k-points): 45 s on 4 vCPUs (Intel Xeon).", "Together these used 9.2 vCPU-minutes."]}}